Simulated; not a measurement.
{"formula": "ZrMo2", "space_group": "Fd-3m", "property": "relaxed structure and ground state", "method": {"name": "r²SCAN", "program": "VASP 6.6.1", "in_general": "The crystal is relaxed with density functional theory in VASP, a plane-wave PAW code, using r²SCAN, a meta-GGA functional, with spin. DFT starts from a learned potential's guess (PET-MAD or PET-OMat) where that lies near the starting structure, and from the starting structure too where the guess goes far. A few collinear magnetic orders are tried wherever a moment survives, and the relaxation keeps the starting symmetry unless such an order lowers it. All this is at 0 K, for perfectly ordered crystals, without zero-point energy, spin–orbit coupling, a Hubbard U or long-range dispersion forces. VASP gives the energies, forces and stresses, and our own optimiser moves the atoms and the cell, with the stress corrected for the finite cutoff."}, "structure": {"origin_choice": 2, "cell": {"a": 7.592}, "sites": [["Zr", "8a", 0.125, 0.125, 0.125], ["Mo", "16d", 0.5, 0.5, 0.5]], "relaxed_in": "r²SCAN", "starting_structure": "a measured one from the Crystallography Open Database", "before_relaxation": {"space_group": "Fd-3m", "origin_choice": 2, "cell": {"a": 7.587}, "sites": [["Zr", "8a", 0.125, 0.125, 0.125], ["Mo", "16d", 0.5, 0.5, 0.5]]}}, "values": {"volume_Å3_per_atom": 18.23, "density_g_per_cm3": 8.6, "formation_energy_eV_per_atom": -0.132, "cohesive_energy_eV_per_atom": 5.77, "band_gap_eV": 0.0, "magnetic_order": "none"}, "measured": ["Measured at an unlisted temperature: a = 7.587 Å (Rapp, Journal of the Less-Common Metals 21, 27, 1970; COD 1522745). The relaxed volume is 0.2% larger."], "notes_on_the_results": {"notes": ["Relaxed ZrMo₂: space group Fd-3m, 6 atoms in the primitive cell, 18.23 Å³ per atom, 8.60 g/cm³", "Neighbours: Zr has 12 Mo at 3.15 Å and 4 Zr at 3.29 Å. Mo has 6 Mo at 2.68 Å and 6 Zr at 3.15 Å [icosahedron].", "Formation energy: −0.132 eV per atom, from ω-Zr (space group P6/mmm, lower in r²SCAN than its usual form) and bcc Mo (space group Im-3m).", "Cohesive energy: 5.77 eV per atom, from free atoms. The elements' own are Zr 5.68, Mo 5.61. These all leave out spin–orbit coupling, which usually lowers a free atom's energy more than a bound one's, and so would probably lower the crystal's cohesive energy by up to about 0.03 eV per atom.", "Magnetism: no moments. No lower state came from starting with parallel spins.", "Band gap (r²SCAN): none, so it is a metal. The density of states at the Fermi level, averaged over about 0.1 eV, is 0.50 per eV per atom."]}, "run_times": {"this_calculation": ["VASP, r²SCAN single point, 4 runs (6 atoms): from 43 s (6×6×6 k-mesh, light settings) to 84 s (6×6×6 k-mesh, spin-polarised, light settings) on 4 vCPUs (AMD EPYC), summing to 4.0 min.", "The learned potential PET-OMat, finite-difference Hessian to precondition DFT's relaxation (6 atoms): 7 s on 4 vCPUs (AMD EPYC).", "VASP, r²SCAN relaxation (6 atoms, 6×6×6 k-mesh, 2 steps): 95 s on 4 vCPUs (AMD EPYC).", "VASP, r²SCAN single point with band energies (6 atoms, 432 k-points, bands at 45 k-points): 1.9 min on 4 vCPUs (AMD EPYC).", "Together these used 30 vCPU-minutes."]}}